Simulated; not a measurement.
{"formula": "KPb2F5", "space_group": "Cmcm", "property": "orbital make-up of the electronic states", "method": {"name": "r²SCAN, with Löwdin's projections of the states", "program": "our DFT code", "known_error": "In our tests on 61 crystals, our DFT code and VASP agreed within 0.05 eV on a centre and 1 point on a share nine times in ten, but another choice of orbitals often changes a share by 10 to 60% of itself, and typically moves a centre by 0.1 eV, or by 0.3 for an early metal's d and 0.7 for a metal's p."}, "notes": ["Our DFT code projects the states on free atoms' orbitals, made orthogonal by Löwdin's method, and our own script averages over energy, so counts and shares are approximate.", "A shell's centre is the mean energy of the middle 80% of its filled states, over all its element's atoms, and its marks are the means around their 10% and 90% points. Its count includes its share of the bonds, so a formally empty shell has one too.", "What a shell has below the lowest energy that is counted, as in the 2s bands of N, O and F, is left out, so its count can be short.", "Energies are from the valence-band top, and states are counted down to −12 eV, or −17 for K 3p and Pb 6s. A shell may have gaps between its marks, so its centre is a mean and needn't be a level. Weight in a distant band can pull a mark far out, and the centre too.", "The shares of the highest filled and the lowest empty state are means over any states that are degenerate with them. Those within 0.3 eV can differ, since a flatter band nearby can outweigh that state.", "The rest of the states lies in shells that aren't named, such as most elements' outer s, or in no orbital, as between the atoms. Most metals' empty p shells aren't projected on, so their neighbours' counts and shares take in part of that weight.", "These states are calculated without spin–orbit coupling, which would split Pb 6p.", "The remaining notes are on the crystal's structure and ground state.", "Without spin–orbit coupling, the gap in r²SCAN of a halide of Tl or Pb is typically about 10% too narrow.", "With spin–orbit coupling a gap in r²SCAN is usually too narrow, so it needn't be nearer the real one than the gap without."], "values": {"filled_shells": {"K 3p": {"electrons_per_atom": 6.0, "centre_eV": -11.32, "lower_mark_eV": -11.4, "upper_mark_eV": -11.3}, "Pb 6s": {"electrons_per_atom": 1.9, "centre_eV": -5.05, "lower_mark_eV": -7.1, "upper_mark_eV": -0.5}, "Pb 6p": {"electrons_per_atom": 0.7, "centre_eV": -3.6, "lower_mark_eV": -4.2, "upper_mark_eV": -2.4}, "F 2p": {"electrons_per_atom": 5.7, "centre_eV": -2.93, "lower_mark_eV": -4.4, "upper_mark_eV": -1.8}}, "shares_within_0.3_eV_of_the_valence_band_top_percent": {"F 2p": 62, "Pb 6s": 35, "Pb 6p": 1, "the rest": 1}, "shares_within_0.3_eV_of_the_conduction_band_bottom_percent": {"Pb 6p": 79, "F 2p": 8, "Pb 6s": 1, "the rest": 12}, "shares_of_the_highest_filled_state_percent": {"F 2p": 62, "Pb 6s": 37, "the rest": 1}, "shares_of_the_lowest_empty_state_percent": {"Pb 6p": 79, "F 2p": 9, "the rest": 11}}, "structure": {"cell": {"a": 4.68, "b": 12.439, "c": 12.79}, "sites": [["K", "4c", 0, 0.1875, 0.25], ["Pb", "8f", 0, 0.1384, 0.5673], ["F", "4c", 0, 0.7897, 0.25], ["F", "8f", 0, 0.0506, 0.0997], ["F", "8f", 0, 0.2982, 0.0602]], "relaxed_in": "r²SCAN", "starting_structure": "a calculated one from the Alexandria database"}, "ground_state": {"method": "r²SCAN", "program": "our DFT code", "energy_above_hull_meV_per_atom": 72, "magnetic_order": "none"}, "notes_on_the_results": {"notes": ["The highest energy at which K 3p holds most of the states is −11.28 eV, and the next band begins 3.95 eV above that."]}, "run_times": {"this_property": ["Our DFT code, r²SCAN single point with density of states (16 atoms, 108 k-points, 845-point k-mesh for the density of states): 45 s on 16 vCPUs (Intel Xeon)."]}}